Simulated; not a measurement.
{"formula": "TaPd", "space_group": "P4/nmm", "property": "dilute substitutional solute", "of": {"solute": "Ni"}, "method": {"name": "r²SCAN supercell, relaxed in a fixed cell and corrected for its strain", "program": "dft", "known_error": "In pure non-magnetic metals, plain r²SCAN missed 22 measured heats of solution by 0.13 eV on average and up to 0.5, 32 changes of volume by 0.6 Å³ and up to 3.8, with transition metals' the worst, and 18 bindings with a vacancy by 0.07 eV and up to 0.2, and all three heats at saturation were 0.3 to 0.7 eV too high; no compound was checked."}, "notes": ["One atom of Ni took the place of one of Pd or Ta in a supercell of 48 atoms that repeats every 9.5 Å, and the atoms were relaxed in the fixed cell. Each of two unlike sites was calculated.", "The values leave out spin–orbit coupling."], "values": {"replaces": "Pd", "heat_of_solution_from_its_element_eV": -0.29, "chemical_potential_of_the_replaced_atom_for_that_heat_from_its_element_eV": -0.69, "heat_of_solution_at_saturation_eV": 0.29, "change_of_volume_Å3_per_solute_atom": -3.9}, "structure": {"origin_choice": 2, "cell": {"a": 3.287, "c": 6.068}, "sites": [["Ta", "2c", 0.25, 0.25, 0.1446], ["Pd", "2c", 0.25, 0.25, 0.6307]], "relaxed_in": "r²SCAN", "starting_structure": "a calculated one from the Materials Project"}, "ground_state": {"method": "r²SCAN", "program": "dft", "energy_above_hull_meV_per_atom": 0, "magnetic_order": "none"}, "notes_on_the_results": {"notes": ["Its heat of solution on Pd is −0.29 eV, counted from ferromagnetic fcc Ni (space group Fm-3m), so dissolving it gives off heat. That is for the growth of the host that favours the solute most, with a chemical potential, counted from the element at 0 K, of −0.69 eV for Pd, in equilibrium with solid Ta₂Pd from OQMD. The heat would be 1.07 eV on Ta, in the growth that favours each. So those differences needn't be site preferences. The Ni prefers the site of Pd to that of Ta by 1.43 eV where the host is grown poorest in Pd, and the site of Pd to that of Ta by 1.29 eV where it is poorest in Ta. At saturation the heat on Pd is 0.29 eV, with chemical potentials, counted from the elements at 0 K, of −0.51 eV for Ni and −0.62 eV for Pd, in equilibrium with solid TaPd₂ from the Materials Project and solid Ta₂Ni from the Materials Project. The higher the heat at saturation, the less dissolves.", "With the Ni on Pd, relaxing moves the nearest atoms: 6 Ta by 0.03 Å inwards on average; 4 Pd by 0.09 Å inwards. The Ni ends 0.10 Å off the site, and as nearest neighbours has 6 Ta at 2.60 to 3.06 Å and 4 Pd at 2.79 Å. By the cell's stress and the host's bulk modulus, each atom of Ni would shrink the crystal by 3.9 Å³, or 24% of a mean atom's volume. The Ni has next to no moment.", "On Ta the Ni would change the volume by −5.3 Å³, has a moment of 0.72 μB, and has 8 Ta at 2.64 to 3.35 Å and 6 Pd at 2.74 to 3.45 Å.", "No site between the atoms was calculated. Each cell was relaxed again after the Ni had been pushed 0.3 Å off its place, so that no symmetry could hold it. That gained no more than 0.02 eV. A lower form may still have been missed. Zero-point motion and the entropy of vibrations are left out."]}, "run_times": {"this_property": ["Choice of a supercell: 3 s on 16 vCPUs (AMD EPYC).", "r²SCAN single point (4 atoms, 2,160 k-points): 37 s on 4 vCPUs (AMD EPYC 9R45).", "r²SCAN single point, 6 runs: from 19 s (4 atoms, 2,160 k-points) to 4.5 min (48 atoms, 180 k-points, spin-polarised) on 16 vCPUs (AMD EPYC), summing to 9.3 min.", "r²SCAN relaxation in a fixed cell, 9 runs (48 atoms, 24 k-points): from 40 s (4 steps) to 3.5 min (spin-polarised, 7 steps) on 16 vCPUs (AMD EPYC), summing to 13 min.", "Together these used 6.0 vCPU-hours.", "Its runs, timed or not, include those on the perfect crystal, but not any shared ones behind its elements' energies and its competing phases."]}}